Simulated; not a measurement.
{"molecule": "AlMe(NMe2)", "what": "The cross section and rate for the ionisation of (dimethylamido)(methyl)aluminium by electrons, with its polarisability, in the gas", "formula": "C3H9AlN", "ligands": {"Me": "methyl", "NMe2": "dimethylamido"}, "about": "Each species is calculated as one molecule in vacuum, in its lowest form found. Molecules are chosen to fill series, and some have never been made.", "series": ["The ions of MMe(NMe2), in the gas", "The ions of Al(NMe2)X, in the gas", "The ions of AlMeX, in the gas", "The ions of AlMeₙ(NMe2), in the gas", "The ions of AlMe₂₋ₙ(NMe2)ₙ, in the gas", "The ions of AlMe(NMe2)ₙ, in the gas"], "method": {"structure": "The lowest form found of the neutral, a doublet, from starts that the learned potential OrbMol-v2 proposed. It was relaxed in ωB97X-D3(BJ), in PySCF.", "cross_section": "The binary-encounter-Bethe (BEB) model of Kim and Rudd (Phys. Rev. A 50, 3954), a formula with no fitted constant, on the binding and kinetic energies of Hartree–Fock orbitals from PySCF 2.15.1. Those are in def2-TZVP. The level with the largest share (97%) of the orbital that ωB97X-D3(BJ)'s ion lacks is moved to ωB97M-V's vertical ionisation energy, as is any that lies above that, and the others keep Hartree–Fock's energies, which are often too deep. The rates depend strongly on those levels, so they're rougher than the peak. It's the total over all the ions that a collision gives, but leaves out excitation followed by autoionisation. Orbitals of like energies are listed together. Atoms beyond Ne have that basis uncontracted, and SBKJC core potentials, after Huo and Kim (Chem. Phys. Lett. 319, 576). Ionisation from those cores is left out.", "on_G₀W₀'s_levels": "The same sum, on ωB97X-D3(BJ)'s orbitals in that basis, with their binding energies from PySCF's G₀W₀ (density-fitted, by analytic continuation), and with no level moved. Each estimates a band of the photoelectron spectrum, without spin–orbit coupling, though beyond about 20 eV a real band often breaks up into satellites. Levels that DFT puts deeper than 40 eV only keep DFT's energies, and are marked so. A level's make-up is Löwdin's, in the free atoms' orbitals. Each spin has levels of its own, which only roughly stand for the ion's multiplets.", "dipole_and_polarisability": "ωB97M-V without its VV10 term, in PySCF, with all electrons in x2c-TZVPPall and diffuse functions. The polarisability is the electronic part alone, from the dipole in small static fields."}, "checks_against_measurements": ["On 13 measured peak cross sections of main-group molecules (etchants, CO2 and halides of Si, Ga, Ge and Sn), BEB on Hartree–Fock's levels is off by a mean of 1.54 Å² (20.6%), and it misses the limits that were set beforehand (20% in values, 50% in their differences, and 85% of those with the right sign). Its mean signed error is -9.8%, and its largest is 3.71 Å². Its differences between related molecules are 38% off, and 10 of the 11 that are clearly not zero have the right sign. On those 13, BEB on G₀W₀'s levels is off by 22.7%, and misses the limits too. On 7 more (alcohols, oxides of nitrogen and C2H2), which are too few to judge, the two are off by 12.5% and 20.6%, or 16.1% and 19.5% with a rough value for SiMe4.", "The rates, and the cross sections away from the peak, aren't checked.", "On 240 measured photoelectron bands up to 20 eV, of 50 small closed-shell molecules with no metal (matched in order), G₀W₀ is off by a mean of 0.24 eV (1.6%) and at most 1.0 eV, which passes the limit of 3% that was set beforehand. On 58 measured first bands of closed shells, many with heavy atoms, G₀W₀ is off by a mean of 0.15 eV (1.3%) and at most 0.5 eV, which passes the limit of 3% that was set beforehand. Radicals' aren't checked.", "On 16 measured polarisabilities (of hydrides, halides, three metallocenes and OsO4), ωB97M-V is off by a mean of 0.31 Å³ (3.6%), which passes the limit of 6% that was set beforehand, as do its trends. It had no case like this one, so this counts as unchecked."], "vertical_ionisation_energy_eV": {"ωB97M-V": 7.0, "PBE0-D3(BJ)": 7.2, "r²SCAN-D4": 7.24, "B2GP-PLYP-D3(BJ)": 7.1, "CCSD(T)": 7.14}, "Hartree–Fock_orbitals_[binding_eV,kinetic_eV,electrons]": [[7.9, 14.7, 1, "moved to the ionisation energy"], [9.3, 38.1, 2], [11.2, 27.7, 1], [11.9, 30.9, 1], [13.3, 31.0, 1], [13.7, 27.8, 1], [13.7, 33.0, 2], [14.5, 25.9, 6], [16.1, 33.5, 2], [16.6, 25.8, 2], [17.3, 27.9, 2], [22.5, 38.3, 2], [24.8, 32.0, 2], [25.6, 36.5, 2], [31.9, 46.3, 2], [305.5, 436.0, 6], [422.4, 601.9, 2]], "BEB_cross_section_Å²": {"8 eV": 0.244, "10 eV": 0.807, "12 eV": 1.52, "15 eV": 2.87, "20 eV": 6.01, "30 eV": 10.3, "50 eV": 13.7, "70 eV": 14.2, "100 eV": 13.6, "200 eV": 10.5, "500 eV": 6.05, "1000 eV": 3.64}, "its_peak": {"eV": 68, "Å²": 14.2}, "BEB_rate_coefficient_for_Maxwellian_electrons_m³_per_s": {"kT = 2 eV": {"value": 9.4e-16, "with_the_methods'_highest_and_lowest_ionisation_energies": [8.3e-16, 9.4e-16]}, "kT = 3 eV": {"value": 5e-15, "with_the_methods'_highest_and_lowest_ionisation_energies": [4.6e-15, 5e-15]}, "kT = 5 eV": {"value": 2.5e-14, "with_the_methods'_highest_and_lowest_ionisation_energies": [2.4e-14, 2.5e-14]}, "kT = 10 eV": {"value": 1.1e-13, "with_the_methods'_highest_and_lowest_ionisation_energies": [1.1e-13, 1.1e-13]}}, "on_G₀W₀'s_levels": {"G₀W₀_levels_[binding_eV,kinetic_eV,electrons,make-up]": [[7.5, 15.9, 1, "46% Al 3p, 31% Al 3s"], [8.6, 38.6, 2, "68% N 2p"], [10.6, 30.4, 1, "57% C 2p"], [11.1, 32.9, 1, "52% C 2p, 22% N 2p"], [12.5, 29.3, 1, "39% C 2p, 22% N 2p"], [12.9, 26.4, 1, "44% C 2p, 20% H 1s"], [13.0, 33.7, 2, "53% C 2p, 34% H 1s"], [13.8, 26.5, 6, "58% C 2p, 37% H 1s"], [15.0, 34.6, 2, "48% C 2p, 29% N 2p"], [15.4, 26.1, 2, "52% C 2p, 25% H 1s"], [16.0, 27.9, 2, "43% C 2p, 28% N 2p"], [20.1, 39.4, 2, "31% H 1s, 23% C 2s"], [21.9, 32.8, 2, "52% C 2s, 38% H 1s"], [22.7, 37.7, 2, "48% C 2s, 32% H 1s"], [27.2, 47.0, 2, "44% N 2s, 26% C 2s"], [279.6, 435.5, 6, "99% C 1s", "DFT's"], [391.4, 601.4, 2, "100% N 1s", "DFT's"]], "BEB_cross_section_Å²": {"8 eV": 0.0972, "10 eV": 0.738, "12 eV": 1.54, "15 eV": 3.22, "20 eV": 6.8, "30 eV": 11.6, "50 eV": 15.1, "70 eV": 15.6, "100 eV": 14.8, "200 eV": 11.4, "500 eV": 6.53, "1000 eV": 3.92}, "its_peak": {"eV": 66, "Å²": 15.6}, "BEB_rate_coefficient_for_Maxwellian_electrons_m³_per_s": {"kT = 2 eV": 8.8e-16, "kT = 3 eV": 5.2e-15, "kT = 5 eV": 2.7e-14, "kT = 10 eV": 1.2e-13}, "agreement": "Its first level, at 7.50 eV, is 7% above ωB97M-V's vertical ionisation energy. Its peak is 10% above that on Hartree–Fock's levels, and its rate at kT = 3 eV is 3% above theirs."}, "in_ωB97M-V": {"dipole_moment_D": 0.42, "mean_polarisability_Å³": 13.2}, "atoms_in_ωB97X-D3(BJ)_Å": "Al 0.000 0.000 0.000; C 0.419 1.658 -0.982; H -0.069 1.648 -1.972; H 1.508 1.736 -1.149; H 0.091 2.564 -0.451; C 0.257 -2.854 -0.187; N 0.484 -1.542 -0.765; C 1.161 -1.619 -2.049; H 1.207 -3.398 -0.022; H -0.254 -2.767 0.785; H -0.373 -3.486 -0.844; H 1.325 -0.614 -2.467; H 0.570 -2.198 -2.786; H 2.149 -2.112 -1.960", "run_times": ["ωB97X-D3(BJ) relaxations of a neutral species, with its vibrations, and its single points in four functionals and with spin–orbit coupling, and its ions at that structure, its Hartree–Fock orbitals and its dipole in small fields, in PySCF (14 atoms): 584 s on 4 vCPUs (AMD EPYC).", "ωB97X-D3(BJ) single points of a neutral and its cation, with the neutral's Hartree–Fock orbitals and G0W0 levels, in PySCF (14 atoms): 123 s on 4 vCPUs (Intel Xeon)."]}